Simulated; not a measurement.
{"formula": "TiW3", "space_group": "P4/mmm", "property": "Raman spectrum", "method": {"name": "harmonic modes at Γ, from force constants by perturbation theory in r²SCAN", "program": "The DFT code, with our own scripts for the modes and their symmetries", "known_error": "In our tests on 8 metals, half of 23 measured Raman lines were met within 2.1%, but three were 13 to 15% off."}, "notes": ["The k-points can move a metal's low modes far: in our tests a denser mesh raised one by half in one metal, and made a large imaginary one real in another.", "The values leave out spin–orbit coupling."], "caution": "The crystal's structure or ground state is in some doubt; see the notes after the results.", "structure": {"cell": {"a": 4.479, "c": 3.147}, "sites": [["Ti", "1a", 0, 0, 0], ["W", "1c", 0.5, 0.5, 0], ["W", "2e", 0, 0.5, 0.5]], "relaxed_in": "r²SCAN", "starting_structure": "a calculated one from the Alexandria database"}, "values": {"lines_allowed_by_symmetry": 0, "strongest_line_cm-1": null, "strongest_line_percent_of_area": null, "strongest_line_efficiency_1e-9_per_cm_per_sr": 0, "total_efficiency_1e-9_per_cm_per_sr": 0, "lines": [], "optical_modes_by_where_symmetry_allows_them": {"infrared": "2A2u + 3Eu", "neither Raman nor infrared": "B2u"}}, "ground_state": {"method": "r²SCAN", "program": "dft", "energy_above_hull_meV_per_atom": 59, "magnetic_order": "none"}, "notes_on_the_results": {"notes": ["There is no first-order Raman line. Weaker scattering by pairs of phonons isn't calculated.", "A separate calculation of its harmonic spectrum, by frozen waves, found no imaginary mode at its own wavevectors.", "The remaining notes are on the crystal's structure and ground state.", "Another structure of this formula, one built by analogy with a form of TiMo₃, in space group Immm, lies 36 meV per atom below the crystal."]}, "run_times": {"this_property": ["r²SCAN DFPT Γ-point phonons with their ground state (4 atoms, 3,146 k-points): 4.5 min on 16 vCPUs (AMD EPYC)."]}}